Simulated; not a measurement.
{"formula": "La14Co3Au6", "space_group": "P3m1", "property": "orbital make-up of the electronic states", "method": {"name": "r²SCAN, with Löwdin's projections of the states", "program": "our DFT code", "known_error": "In our tests on 61 crystals, our DFT code and VASP agreed within 0.05 eV on a centre and 1 point on a share nine times in ten, but another choice of orbitals often changes a share by 10 to 60% of itself, and typically moves a centre by 0.1 eV, or by 0.3 for an early metal's d and 0.7 for a metal's p."}, "notes": ["Our DFT code projects the states on free atoms' orbitals, made orthogonal by Löwdin's method, and our own script averages over energy, so counts and shares are approximate.", "A shell's centre is the mean energy of the middle 80% of its filled states, over all its element's atoms, and its marks are the means around their 10% and 90% points. Its count includes its share of the bonds, so a formally empty shell has one too.", "Energies are from the Fermi level, and states are counted down to −12 eV, or −17 for La 5d. A shell may have gaps between its marks, so its centre is a mean and needn't be a level. Weight in a distant band can pull a mark far out, and the centre too.", "Densities of states are of both spins, and are converged to about 5%, except beside narrow peaks and in dips. Those at the Fermi level are averaged over about 0.1 eV, so beside a steep edge they take in its tail.", "The rest of the states lies in shells that aren't named, such as most elements' outer s, or in no orbital, as between the atoms. Most metals' empty p shells aren't projected on, so their neighbours' counts and shares take in part of that weight.", "The d shell of La is wide enough to take in part of the neighbours' states, so its weight in the filled states and at the Fermi level can be too high.", "The f shell of La is empty in the free atom, so its count is mixed in from other states, and its weight in the filled states and at the Fermi level depends much on the projection.", "These states are calculated without spin–orbit coupling, which would split Au 5d.", "The remaining notes are on the crystal's structure and ground state.", "r²SCAN puts the magnetic metals Cr, Fe and Co too low in energy beside many of their compounds, so one that has been made can seem unstable, most of all where that element is among its competing phases."], "caution": "The crystal's structure or ground state is in some doubt; see the notes after the results.", "structure": {"cell": {"a": 10.403, "c": 7.241}, "sites": [["La", "1a", 0, 0, 0], ["La", "1b", "1/3", "2/3", 0.4908], ["La", "3d", 0.1236, 0.8764, 0.4655], ["La", "3d", 0.2096, 0.7904, 0.9565], ["La", "3d", 0.5362, 0.4638, 0.2585], ["La", "3d", 0.7955, 0.2045, 0.7852], ["Co", "1a", 0, 0, 0.68], ["Co", "1b", "1/3", "2/3", 0.1704], ["Co", "1c", "2/3", "1/3", 0.0301], ["Au", "3d", 0.4793, 0.5207, 0.6864], ["Au", "3d", 0.8544, 0.1456, 0.1954]], "relaxed_in": "r²SCAN", "starting_structure": "a calculated one from the Alexandria database"}, "values": {"filled_shells": {"La 5d": {"electrons_per_atom": 2.3, "centre_eV": -1.55, "lower_mark_eV": -4.8, "upper_mark_eV": -0.2}, "La 4f": {"electrons_per_atom": 0.2, "centre_eV": -1.57, "lower_mark_eV": -4.9, "upper_mark_eV": -0.1}, "Co 3d": {"electrons_per_atom": 7.9, "centre_eV": -1.7, "lower_mark_eV": -2.2, "upper_mark_eV": -0.9}, "Au 5d": {"electrons_per_atom": 9.5, "centre_eV": -5.11, "lower_mark_eV": -5.3, "upper_mark_eV": -4.9}}, "states_at_the_fermi_level_per_eV_per_atom": 1.02, "mean_states_per_eV_per_atom_in_ranges_from_the_fermi_level": {"−1.5 to 0 eV": 0.96, "−0.3 to 0 eV": 1.14, "0 to 0.3 eV": 0.88, "0 to 1.5 eV": 1.17}, "shares_at_the_fermi_level_percent": {"La 5d": 67, "La 4f": 7, "Co 3d": 6, "Au 5d": 1, "the rest": 19}, "states_at_the_fermi_level_per_eV_per_atom_of_its_element": {"La 5d": 1.12, "La 4f": 0.11, "Co 3d": 0.5, "Au 5d": 0.053}}, "ground_state": {"method": "r²SCAN", "program": "our DFT code", "energy_above_hull_meV_per_atom": 53, "magnetic_order": "ferromagnetic", "kind_of_order_is_decided_in_this_method": false}, "notes_on_the_results": {"notes": ["Within 1.5 eV of the Fermi level the density of states, per eV and atom and averaged over about 0.1 eV, is highest (1.98) at the upper end of that range. Within 1.5 eV of the Fermi level it is lowest (0.65) at −0.85 eV.", "The remaining notes are on the crystal's structure and ground state.", "The magnetic order is undecided, since the lowest states are too close to rank with confidence. DFT often gives a metal weak moments that the real one lacks, so this one's may not be real."]}, "run_times": {"this_property": ["Our DFT code, r²SCAN single point with density of states (23 atoms, 80 k-points, 576-point k-mesh for the density of states, spin-polarised): 35 min on 16 vCPUs (Intel Xeon)."]}}